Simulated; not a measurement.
{"material": "amorphous SiO₂/largely crystalline HfO₂ with an oxide layer of 50% Yb and 50% Zr, at 3.6×10¹⁴ cations/cm²", "family": "thinner and thicker dipole layers between amorphous silica and largely crystalline hafnia", "design": {"dopant": "Zr", "codopant": "Yb", "share": 50, "cations": 4}, "added_cations_1e14_per_cm2": {"Yb": 1.81, "Zr": 1.81}, "method": "Learned potentials made this structure. NEP89 quenched the two films, and PET-MAD relaxed them, and then, with every mass set to 25 u, melted the middle of the stack at 5000 K, held it at 3200 K for 4.5 ps, cooled it to 1400 K in 9 ps and then to 100 K, and relaxed it. r²SCAN in VASP at 420 eV (PAW, Γ point, dipole correction) then relaxed it for up to 12 steps, towards 0.12 eV/Å. Atoms tagged 0 stayed where the potentials put them, and those tagged 2 moved as one body. A threshold shift is the vacuum step of a blank, which is the same stack with a layer of HfO₂, less this stack's. The learned potential is poor for open 4f shells, so it melted Lu in place of Yb, and only the DFT relaxation tells the two apart. There Yb is trivalent, with its 4f electrons held in the core, so their levels are left out of the gap. Our DFT code has no PAW file of Eu, Gd or Yb with 4f in the core, so VASP calculated these cells. The undoped ones are our DFT code's. The blank's layer has as many cations as this one. What HSE06 adds to the blank is taken from a blank with eight. No cell was tested for whether bonds still join the silica to the hafnia.", "check_against_measurements": "At this dose the method failed its check. With La, Al and Y, mean shifts from the blank were 0.165 V off, where predicting no shift gives 0.166, though the three came out in the measured order. From the stack with no layer, which wasn't the check's zero, they were 0.05 V off. The measured values were interpolated or scaled from other doses, and the other elements and quantities are unchecked at this one. No measured shift was compared for Yb. No measured shift was compared for Zr.", "limits": "There is no silicon channel, gate metal or fixed charge, and the layer was put at the interface by hand. The potentials have no explicit long-range electrostatics. PET-MAD's energies favour large dipoles more than r²SCAN's do, so it probably exaggerates differences between layers. The slab's free faces can set its gap. The melt's height is fixed by an assumed volume for each oxide, which the added thickness mostly repeats.", "note": "This is one small glass. Its step scatters from glass to glass by 0.6 to 1.2 V, depending on the layer, so only the mean of many is a prediction. A state's shares are of its weight inside VASP's PAW spheres, and another division would give other shares.", "zero_of_the_shifts": "The blank only adds HfO₂ to HfO₂, which should shift nothing, yet its vacuum step lies 0.21 ± 0.05 V from that of the stack with no layer, for an unknown cause. So the zero of these shifts is unsure by about that much, and those from the blank were mostly more negative than the measured ones. This layer's mean shift is negative from the blank and positive from the stack with no layer, so the calculation doesn't show which way it moves a threshold.", "threshold_shift_of_all_cells_V": {"mean": -0.121, "standard_error": 0.069, "cells": 128, "mean_from_the_stack_with_no_layer": 0.092}, "r2SCAN": {"vacuum_step_hafnia_less_silica_eV": -1.808, "slab_gap_eV": 2.916, "highest_filled_state_shares": {"Si": 0.01, "O": 0.95, "Hf": 0.0, "Yb": 0.04, "Zr": 0.0}, "lowest_empty_state_shares": {"Si": 0.0, "O": 0.12, "Hf": 0.88, "Yb": 0.0, "Zr": 0.0}, "threshold_shift_V": -0.361, "largest_force_left_eV_per_angstrom": 0.104, "dopants": {"Yb": {"effective_coordination_number": 6.42, "oxygen_bond_angstrom": 2.281, "share_of_its_oxygens_on_Si": 0.92, "share_of_its_oxygens_on_Hf": 0.31}, "Zr": {"effective_coordination_number": 4.15, "oxygen_bond_angstrom": 2.005, "share_of_its_oxygens_on_Si": 0.75, "share_of_its_oxygens_on_Hf": 0.12}}, "Si_O_Si_bridges": 34, "oxygens_on_one_Si": 28, "O_O_bonds": 0}, "structure_from_the_learned_potentials": {"cell_angstrom": [10.5, 10.5, 28.0], "elements": "Si Si O O Si O Si O Si Si O O O O O O Si O O Si O O Si O O O O O Si O O O O Si O O Si Si O O Si O Si Si O O Si Si O O O O O O Si O O O O O O O Si O O Si O Si Si O O Si O O O O O O Hf O Hf O O O Hf O O O O O O O Hf O O Hf O O O Hf O Hf Hf Hf Hf O Hf O Hf Hf O Hf O O O O O Hf O O Hf Hf O O Hf Hf O O O O O O O O O Hf Hf O O O Hf O Hf Hf O Yb O Zr O Zr O Yb O O O", "tags": "01010000111000011101111001001111111001100001110001010110001110011110111022211112211121111122122211112122122121122121211221212111121112221121111211111111111", "positions_angstrom": [[4.026, 0.804, 6.117], [10.002, 8.124, 14.234], [7.85, 9.579, 5.271], [7.878, 6.318, 10.051], [6.425, 9.243, 6.029], [7.815, 1.216, 8.485], [9.622, 6.257, 5.946], [5.628, 2.714, 8.764], [3.226, 6.302, 13.148], [2.436, 2.658, 10.809], [10.107, 6.149, 11.51], [0.784, 2.546, 5.426], [5.471, 4.987, 5.478], [0.204, 5.222, 5.246], [9.85, 6.064, 7.565], [4.615, 5.557, 12.753], [7.182, 2.5, 9.225], [2.0, 9.701, 9.207], [6.724, 6.075, 7.538], [6.968, 5.514, 9.009], [10.247, 4.316, 9.499], [2.207, 6.528, 11.88], [0.283, 2.881, 12.979], [9.876, 7.841, 5.599], [8.093, 5.905, 5.437], [3.668, 7.865, 13.532], [2.8, 4.302, 5.366], [1.184, 4.244, 7.439], [6.119, 6.035, 13.076], [7.742, 2.281, 10.769], [1.47, 6.188, 9.356], [2.11, 1.803, 9.479], [0.929, 7.5, 14.734], [4.605, 3.994, 9.091], [5.527, 5.188, 9.689], [3.598, 0.368, 7.651], [8.024, 10.09, 8.395], [0.974, 6.671, 10.833], [2.546, 5.49, 14.368], [4.524, 2.376, 5.961], [1.084, 0.961, 5.73], [5.212, 10.276, 5.645], [9.383, 9.387, 5.841], [9.672, 0.168, 16.154], [8.86, 7.069, 13.872], [3.436, 3.788, 10.185], [1.238, 4.073, 5.827], [2.177, 0.593, 8.439], [4.113, 4.438, 7.618], [5.111, 0.491, 12.968], [6.049, 7.687, 5.63], [0.378, 8.168, 10.476], [2.629, 0.649, 5.249], [8.169, 9.576, 9.937], [7.143, 3.33, 16.928], [6.734, 9.429, 7.631], [9.28, 9.691, 7.446], [1.032, 0.646, 7.317], [7.474, 3.438, 15.343], [1.071, 3.169, 11.55], [2.258, 9.567, 11.738], [10.432, 10.447, 5.148], [4.257, 4.004, 6.061], [8.19, 0.732, 15.98], [3.375, 5.005, 16.595], [1.158, 9.594, 10.566], [7.783, 9.736, 12.582], [0.467, 5.274, 8.459], [3.793, 1.354, 13.377], [0.028, 0.235, 10.644], [3.229, 1.845, 11.933], [6.55, 6.152, 5.944], [5.632, 9.966, 22.04], [8.098, 8.546, 20.698], [3.082, 10.089, 22.153], [9.712, 4.101, 13.159], [2.839, 1.976, 16.963], [10.072, 10.132, 17.688], [2.625, 3.509, 15.422], [0.105, 10.117, 22.196], [9.934, 1.543, 21.843], [9.804, 1.602, 12.86], [0.251, 8.391, 20.049], [7.286, 5.004, 12.62], [9.701, 4.88, 21.71], [4.046, 2.608, 14.372], [0.805, 4.637, 16.407], [7.579, 9.974, 18.617], [6.162, 1.985, 17.26], [8.655, 5.589, 16.341], [3.194, 6.747, 22.081], [8.122, 4.695, 20.526], [4.425, 1.616, 18.23], [0.697, 3.206, 21.99], [8.567, 6.572, 22.171], [6.854, 10.151, 20.47], [4.003, 3.352, 18.93], [8.528, 3.378, 17.804], [5.481, 5.372, 20.036], [1.816, 6.518, 16.346], [5.662, 1.49, 20.234], [3.694, 8.556, 18.099], [4.337, 8.429, 21.592], [2.027, 3.202, 20.464], [6.756, 10.169, 16.793], [2.85, 8.456, 20.177], [1.738, 10.152, 20.547], [7.867, 6.768, 18.732], [4.389, 1.243, 21.844], [1.081, 1.298, 17.864], [0.033, 6.948, 17.6], [9.759, 8.222, 21.748], [0.507, 6.632, 22.052], [2.639, 6.658, 18.435], [2.927, 4.994, 20.237], [0.233, 5.234, 19.955], [5.914, 1.933, 22.852], [4.278, 5.248, 18.328], [6.183, 4.64, 17.359], [8.784, 3.152, 22.552], [7.063, 6.521, 20.654], [10.01, 4.777, 17.876], [8.173, 1.062, 21.122], [0.365, 1.167, 20.117], [4.456, 5.13, 21.746], [6.897, 6.589, 16.738], [4.87, 10.18, 17.66], [2.247, 10.235, 18.524], [0.009, 8.882, 12.894], [3.613, 3.207, 21.915], [0.281, 1.329, 16.068], [5.977, 9.209, 15.208], [5.138, 7.095, 17.616], [5.685, 6.959, 22.028], [2.867, 1.338, 20.323], [1.82, 6.656, 20.483], [8.376, 4.95, 14.42], [5.371, 8.617, 19.882], [6.145, 4.485, 22.532], [2.81, 8.281, 16.387], [2.054, 9.092, 13.607], [9.824, 9.377, 15.229], [9.18, 8.322, 18.332], [6.974, 3.0, 21.612], [1.322, 2.847, 14.154], [8.907, 4.458, 10.995], [6.464, 6.117, 14.716], [5.94, 9.259, 13.32], [7.895, 8.37, 16.729], [8.792, 0.61, 11.5], [6.41, 7.469, 12.352], [8.612, 7.819, 11.474], [7.729, 4.026, 8.941], [0.947, 3.159, 18.651], [2.792, 0.298, 14.14]]}, "structure_after_r2SCAN": {"cell_angstrom": [10.5, 10.5, 28.0], "elements": "Si Si O O Si O Si O Si Si O O O O O O Si O O Si O O Si O O O O O Si O O O O Si O O Si Si O O Si O Si Si O O Si Si O O O O O O Si O O O O O O O Si O O Si O Si Si O O Si O O O O O O Hf O Hf O O O Hf O O O O O O O Hf O O Hf O O O Hf O Hf Hf Hf Hf O Hf O Hf Hf O Hf O O O O O Hf O O Hf Hf O O Hf Hf O O O O O O O O O Hf Hf O O O Hf O Hf Hf O Yb O Zr O Zr O Yb O O O", "tags": "01010000111000011101111001001111111001100001110001010110001110011110111022211112211121111122122211112122122121122121211221212111121112221121111211111111111", "positions_angstrom": [[4.026, 0.804, 6.117], [9.993, 8.293, 14.202], [7.85, 9.579, 5.271], [7.877, 6.324, 10.044], [6.425, 9.243, 6.029], [7.815, 1.216, 8.485], [9.622, 6.257, 5.946], [5.628, 2.714, 8.764], [3.229, 6.433, 13.124], [2.438, 2.686, 10.802], [10.087, 6.193, 11.494], [0.784, 2.546, 5.426], [5.471, 4.987, 5.478], [0.204, 5.222, 5.246], [9.85, 6.064, 7.565], [4.611, 5.653, 12.765], [7.187, 2.506, 9.218], [1.994, 9.701, 9.201], [6.724, 6.075, 7.538], [6.968, 5.517, 9.003], [10.244, 4.323, 9.505], [2.196, 6.617, 11.872], [0.297, 2.945, 12.978], [9.876, 7.841, 5.599], [8.093, 5.905, 5.437], [3.668, 7.999, 13.488], [2.8, 4.302, 5.366], [1.184, 4.244, 7.439], [6.126, 6.118, 13.06], [7.755, 2.307, 10.768], [1.457, 6.201, 9.36], [2.13, 1.792, 9.496], [0.918, 7.688, 14.749], [4.605, 4.0, 9.087], [5.535, 5.185, 9.696], [3.598, 0.368, 7.651], [8.024, 10.09, 8.395], [0.957, 6.716, 10.824], [2.545, 5.655, 14.369], [4.524, 2.376, 5.961], [1.084, 0.961, 5.73], [5.212, 10.276, 5.645], [9.383, 9.387, 5.841], [9.684, 0.368, 16.097], [8.878, 7.195, 13.872], [3.422, 3.819, 10.165], [1.238, 4.073, 5.827], [2.177, 0.593, 8.439], [4.113, 4.438, 7.618], [5.118, 0.575, 13.054], [6.049, 7.687, 5.63], [0.365, 8.211, 10.465], [2.629, 0.649, 5.249], [8.172, 9.581, 9.942], [7.163, 3.524, 16.904], [6.734, 9.429, 7.631], [9.28, 9.691, 7.446], [1.032, 0.646, 7.317], [7.504, 3.607, 15.318], [1.073, 3.205, 11.542], [2.238, 9.678, 11.731], [10.432, 10.447, 5.148], [4.257, 4.004, 6.061], [8.184, 0.902, 15.963], [3.388, 5.169, 16.582], [1.138, 9.641, 10.554], [7.767, 9.789, 12.575], [0.467, 5.274, 8.459], [3.795, 1.461, 13.406], [0.012, 0.293, 10.598], [3.258, 1.932, 11.952], [6.55, 6.152, 5.944], [5.714, 10.167, 21.965], [8.18, 8.748, 20.622], [3.164, 10.291, 22.078], [9.7, 4.146, 13.151], [2.851, 2.172, 16.937], [10.12, 10.285, 17.608], [2.65, 3.688, 15.389], [0.187, 10.318, 22.121], [10.016, 1.744, 21.768], [9.855, 1.635, 12.878], [0.333, 8.586, 19.986], [7.305, 5.093, 12.622], [9.783, 5.082, 21.635], [4.058, 2.734, 14.384], [0.822, 4.824, 16.39], [7.63, 10.161, 18.548], [6.166, 2.203, 17.234], [8.674, 5.766, 16.307], [3.275, 6.948, 22.006], [8.204, 4.896, 20.451], [4.448, 1.798, 18.183], [0.779, 3.407, 21.915], [8.649, 6.774, 22.096], [6.935, 10.352, 20.395], [4.057, 3.541, 18.875], [8.548, 3.572, 17.785], [5.558, 5.564, 19.973], [1.835, 6.688, 16.327], [5.744, 1.692, 20.159], [3.738, 8.743, 18.017], [4.419, 8.63, 21.516], [2.109, 3.403, 20.389], [6.782, 10.306, 16.745], [2.932, 8.657, 20.102], [1.82, 10.354, 20.472], [7.93, 6.959, 18.674], [4.471, 1.444, 21.769], [1.107, 1.495, 17.815], [0.068, 7.118, 17.577], [9.841, 8.423, 21.673], [0.589, 6.834, 21.977], [2.697, 6.863, 18.38], [3.009, 5.196, 20.162], [0.303, 5.446, 19.892], [5.996, 2.134, 22.777], [4.346, 5.436, 18.268], [6.219, 4.855, 17.316], [8.866, 3.354, 22.477], [7.145, 6.722, 20.579], [10.016, 4.986, 17.838], [8.254, 1.264, 21.047], [0.438, 1.35, 20.052], [4.538, 5.331, 21.67], [6.938, 6.8, 16.66], [4.911, 10.369, 17.612], [2.294, 10.433, 18.457], [0.008, 8.99, 12.837], [3.695, 3.408, 21.84], [0.25, 1.576, 16.059], [6.037, 9.233, 15.214], [5.194, 7.292, 17.574], [5.767, 7.16, 21.953], [2.949, 1.539, 20.248], [1.902, 6.858, 20.408], [8.419, 5.085, 14.393], [5.459, 8.819, 19.828], [6.227, 4.687, 22.457], [2.865, 8.433, 16.322], [2.046, 9.222, 13.588], [9.842, 9.616, 15.12], [9.231, 8.515, 18.298], [7.056, 3.201, 21.537], [1.353, 3.002, 14.142], [8.902, 4.48, 10.992], [6.484, 6.246, 14.69], [5.934, 9.318, 13.312], [7.977, 8.55, 16.693], [8.812, 0.653, 11.518], [6.414, 7.54, 12.314], [8.586, 7.858, 11.408], [7.732, 4.032, 8.927], [0.989, 3.344, 18.626], [2.758, 0.424, 14.152]]}, "run_times": ["melt and quench of 2 cells with the learned potential PET-MAD, 64 runs (155 atoms): 2,494 to 3,785 s each on 4 vCPUs (AMD EPYC, Intel Xeon).", "r²SCAN relaxation in VASP, 128 runs (155 atoms): 905 to 5,719 s each on 16 vCPUs (AMD EPYC, Intel Xeon).", "HSE06 single point in VASP, 4 runs (155 atoms): 1,157 to 1,692 s each on 16 vCPUs (AMD EPYC, Intel Xeon)."]}